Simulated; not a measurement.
{"formula": "Na2CdSnS4", "space_group": "I-4", "property": "an insulator's optical gap, which is its quasiparticle gap less the exciton's binding", "method": {"name": "G₀W₀ with the Bethe–Salpeter equation, starting from the crystal as relaxed in r²SCAN+rVV10", "program": "dft", "as_run": ["Optical gap by G₀W₀ and the Bethe–Salpeter equation, in the DFT code, from r²SCAN's states on its structure from r²SCAN+rVV10. Spin–orbit coupling, phonons and the ions' screening are left out."], "by_quantity": ["optical gap: G₀W₀ and the Bethe–Salpeter equation, for the lowest exciton, which may be dark or indirect"], "in_general": "The lowest singlet exciton's binding energy is taken off G₀W₀'s gap from r²SCAN, which copper can make 1 eV too low. Spin–orbit coupling, phonons and the ions' screening are left out. The result missed 45 measured optical gaps above 3 eV by 0.4 eV on average, against HSE06's 0.8. It was 0.3 eV too high in d⁰ and f⁰ oxides under 5 eV, probably partly because our basis is incomplete, and averaged 0.3 too low above 5 eV. The DFT code calculates the quasiparticle levels and solves the equation. Our own scripts extrapolate both in k-points and basis, subtract the binding from the gap, and use the Wannier–Mott formula for an exciton that is too wide.", "caveats": ["No parameter was fitted to measurement, but r²SCAN is G₀W₀'s usual start here because it came nearest to measured gaps in tests, which may have included this crystal."]}, "notes": ["Optical gap by G₀W₀ and the Bethe–Salpeter equation, in the DFT code, from r²SCAN's states on its structure from r²SCAN+rVV10. Spin–orbit coupling, phonons and the ions' screening are left out."], "values": {"optical_gap_by_G₀W₀_and_the_Bethe–Salpeter_equation_in_eV": 3.34, "energy_of_the_lowest_direct_exciton_by_G₀W₀_and_the_Bethe–Salpeter_equation_in_eV": 3.34, "excess_of_the_least_direct_gap_over_the_band_gap_by_G₀W₀_before_the_exciton_in_eV": 0, "binding_energy_of_the_exciton_that_the_optical_gap_counts_in_eV": 0.26, "band_gap_by_G₀W₀_before_the_exciton_in_eV": 3.6, "is_found_to_have_a_dark_or_weak_lowest_exciton_with_no_bright_line_within_0.4_eV_(counted_as_no_if_its_brightness_isn't_calculated)": false}, "structure": {"cell": {"a": 6.538, "c": 9.685}, "sites": [["Na", "2a", 0, 0, 0], ["Na", "2c", 0, 0.5, 0.25], ["Cd", "2b", 0, 0, 0.5], ["Sn", "2d", 0, 0.5, 0.75], ["S", "8g", 0.2122, 0.2657, 0.6243]], "relaxed_in": "r²SCAN+rVV10", "starting_structure": "a calculated one from the Materials Project"}, "notes_on_the_results": {"notes": ["Band gap by G₀W₀: 3.60 eV, direct, at Γ.", "On r²SCAN's bands, all moved by one shift, the equation binds the lowest singlet exciton by 0.26 eV below the least direct gap, with an electronic permittivity of 3.84 in the random-phase approximation, after numerical corrections to the 0.28 and 0.25 eV that meshes of 343 and 729 k-points give. On G₀W₀'s own levels, by a run on a coarse mesh, that becomes 0.26 eV.", "The lowest singlet is bright.", "Optical gap: 3.34 eV, with a numerical error of about 0.06 eV.", "Spin–orbit coupling changes r²SCAN's gap by under 0.02 eV, which isn't included."], "on_the_method": {"uncertainty_of_the_calculation": {"optical gap": "0.06 eV"}}}, "run_times": {"this_calculation": ["G₀W₀@r²SCAN quasiparticle energies with their ground state, 4 runs (8 atoms): from 7 s (4 k-points, 508 bands, 100 eV screening cutoff) to 24 s (16 k-points, 508 bands, 100 eV screening cutoff) on 4 vCPUs (AMD EPYC), summing to 65 s.", "G₀W₀@r²SCAN quasiparticle energies with their ground state, 2 runs (8 atoms): 26 s (32 k-points, 508 bands, 100 eV screening cutoff) and 43 s (4 k-points, 2,013 bands, 260 eV screening cutoff) on 16 vCPUs.", "r²SCAN+rVV10 single point with band energies (8 atoms, 48 k-points, bands at 12 k-points): 9 s on 4 vCPUs (AMD EPYC).", "r²SCAN single point, 2 runs (8 atoms): 8 s (48 k-points) and 17 s (192 k-points) on 4 vCPUs (AMD EPYC).", "r²SCAN single point with band energies, 4 runs (8 atoms): from 13 s (192 k-points, bands at 24 k-points) to 37 s (192 k-points, bands at 53 k-points) on 4 vCPUs, summing to 82 s.", "r²SCAN DFPT permittivity and Born charges with their ground state (8 atoms, 5×5×5 k-mesh, 6×6×6 k-mesh for the field's response in a reduced basis, 8×8×8 k-mesh for the sum of the electric susceptibility): 93 s on 16 vCPUs (AMD EPYC).", "BSE@r²SCAN singlet and triplet excitons with their ground state and RPA screening, 5 runs (8 atoms): from 18 s (3×3×3 k-mesh, 6 valence and 1 conduction band, 166 empty bands in the screening, 50 eV screening cutoff) to 3.9 min (5×5×5 k-mesh, 6 valence and 1 conduction band, 166 empty bands in the screening, 50 eV screening cutoff) on 16 vCPUs, summing to 7.2 min.", "BSE@r²SCAN singlet and triplet excitons with their ground state and RPA screening, 2 runs (8 atoms, 6 valence and 1 conduction band, 166 empty bands in the screening, 50 eV screening cutoff): 19 min (7×7×7 k-mesh) and 77 min (9×9×9 k-mesh) on 60 vCPUs.", "BSE@G₀W₀@r²SCAN singlet exciton with its quasiparticle energies and ground state (8 atoms, 3×3×3 k-mesh, 6 valence and 1 conduction band, 470 empty bands in the screening, 100 eV screening cutoff): 3.0 min on 16 vCPUs (Intel Xeon).", "r²SCAN+SOC single point with band energies (8 atoms, 48 k-points, with a search for the band edges over many further k-points): 20 s on 16 vCPUs (AMD EPYC).", "Together these used 100 vCPU-hours."]}}